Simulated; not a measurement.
{"formula": "ZrN", "space_group": "Fm-3m", "property": "relaxed structure and ground state", "method": {"name": "MS2", "program": "VASP 6.6.1", "in_general": "The crystal is relaxed with density functional theory in VASP, a plane-wave PAW code, using MS2, a meta-GGA functional, with spin. DFT starts from a learned potential's guess (PET-MAD or PET-OMat) where that lies near the starting structure, and from the starting structure too where the guess goes far. A few collinear magnetic orders are tried wherever a moment survives, and the relaxation keeps the starting symmetry unless such an order lowers it. All this is at 0 K, for perfectly ordered crystals, without zero-point energy, spin–orbit coupling, a Hubbard U or long-range dispersion forces. VASP gives the energies, forces and stresses, and our own optimiser moves the atoms and the cell, with the stress corrected for the finite cutoff. In our tests, runs on one structure settled in states up to 0.17 eV per atom apart, and volumes were up to 8% too small."}, "values": {"volume_Å3_per_atom": 11.96, "density_g_per_cm3": 7.31, "formation_energy_eV_per_atom": -1.857, "band_gap_eV": 0.0, "magnetic_order": "none"}, "structure": {"cell": {"a": 4.573}, "sites": [["Zr", "4a", 0, 0, 0], ["N", "4b", 0.5, 0.5, 0.5]], "relaxed_in": "MS2", "starting_structure": "a measured one from the Crystallography Open Database", "before_relaxation": {"space_group": "Fm-3m", "cell": {"a": 4.578}, "sites": [["Zr", "4a", 0, 0, 0], ["N", "4b", 0.5, 0.5, 0.5]]}}, "measured": ["Measured at an unlisted temperature: a = 4.578 Å (Monatshefte für Chemie 106, 1137, 1975; COD 1538058). The relaxed volume is 0.3% smaller."], "notes_on_the_results": {"notes": ["Relaxed ZrN: space group Fm-3m, 2 atoms in the primitive cell, 11.96 Å³ per atom, 7.31 g/cm³", "Neighbours: Zr has 6 N at 2.29 Å and 12 Zr at 3.23 Å [ZrN₆ octahedron]. N has 6 Zr at 2.29 Å.", "Formation energy: −1.857 eV per atom, from hcp Zr (space group P6_3/mmc) and N₂ molecules.", "Magnetism: no moments. No lower state came from starting with parallel spins.", "Band gap (MS2): none, so it is a metal. The density of states at the Fermi level, averaged over about 0.1 eV, is 0.33 per eV per atom."]}, "run_times": {"this_calculation": ["VASP, MS2 single point, 3 runs (2 atoms, light settings): from 17 s (12×12×12 k-mesh) to 36 s (12×12×12 k-mesh, spin-polarised) on 4 vCPUs (AMD EPYC), summing to 73 s.", "The learned potential PET-OMat, finite-difference Hessian to precondition DFT's relaxation, 2 runs (2 atoms): 9 to 12 s each on 4 vCPUs.", "VASP, MS2 relaxation, 2 runs (2 atoms, 3 steps): 41 s (12×12×12 k-mesh) and 94 s (17×17×17 k-mesh) on 4 vCPUs (AMD EPYC).", "VASP, MS2 single point with band energies (2 atoms, 12×12×12 k-mesh, bands at 145 k-points): 46 s on 4 vCPUs (AMD EPYC).", "Together these used 18 vCPU-minutes."]}}